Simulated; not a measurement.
{"formula": "CuInZrS3", "space_group": "P2_1/m", "property": "refractive index and optical absorption", "method": {"name": "r²SCAN by independent particles, moved to HSE06's gap, without excitons, local fields, phonons or spin–orbit coupling", "program": "dft", "known_error": "In our tests on 54 crystals with direct gaps over 1.2 eV, it missed the refractive index measured below the gap by 3% on average, while Abbe numbers were about a quarter too high, and absorption near the edge was often only half the measured."}, "notes": ["The onsets share the error of HSE06's gap. In our tests on nine compounds of Cu with an early transition metal, HSE06 was usually too wide, by 0.3 eV on average, and in two such oxides of Ag it was within 0.25.", "Coordinates of k are in the reciprocal axes of the conventional cell.", "The remaining notes are on the crystal's structure and ground state.", "r²SCAN puts Cu's and Ag's filled d levels too high, so such a compound's gap is typically 0.6 to 1.1 eV too narrow, and can close."], "caution": "Some of these results are doubtful; see the notes after them.", "values": {"refractive_index_at_long_wavelengths": 2.96, "electronic_permittivity": 8.78, "refractive_index_at_589_nm": 3.41, "refractive_index_at_589_nm_by_polarisation": {"at 28° from a": 3.2, "along b": 3.41, "at 51° from c": 3.6}, "birefringence_at_long_wavelengths": 0.155, "birefringence_at_589_nm": 0.393, "abbe_number": null, "onset_of_direct_absorption_at_1_per_μm_eV": 1.65, "onset_above_band_gap_eV": 0.46, "onset_of_direct_absorption_at_10_per_μm_eV": 2.6, "direct_absorption_at_589_nm_per_μm": 4.6, "efficiency_of_an_ideal_solar_cell_0.5_μm_thick_by_direct_absorption_percent": 19.7}, "structure": {"cell": {"a": 7.804, "b": 3.725, "c": 9.836, "beta": 112.27}, "sites": [["Cu", "2e", 0.0765, 0.25, 0.1023], ["In", "2e", 0.2819, 0.25, 0.8049], ["Zr", "2e", 0.6973, 0.25, 0.6631], ["S", "2e", 0.0774, 0.25, 0.3362], ["S", "2e", 0.5534, 0.25, 0.3725], ["S", "2e", 0.7623, 0.25, 0.9333]], "relaxed_in": "r²SCAN", "starting_structure": "a calculated one from the Open Quantum Materials Database"}, "ground_state": {"method": "r²SCAN", "program": "dft", "energy_above_hull_meV_per_atom": 49, "magnetic_order": "none"}, "notes_on_the_results": {"notes": ["Every transition is moved up by 0.65 eV, which makes the least direct gap 1.38 eV, as in HSE06. The band gap in HSE06 is 1.19 eV, and without phonons nothing is absorbed between the two.", "The transition across r²SCAN's least direct gap, at a point near k = (0.07, 0, 0.12), is forbidden or nearly so: its Kane energy 2|p|²/m is under 0.01 eV. The first transition at that point whose mean Kane energy is 1 eV or more lies 1.67 eV higher.", "The polarisations' onsets lie close together: their spread, from where one reaches 1 per μm to where all do, is 0.03 eV.", "Up to 8 eV, the mean ε₂, smoothed by 0.1 eV, has peaks of 11 at 3.5 eV and 9.0 at 6.3 eV.", "Light of 589 nm lies above the direct gap, so the index there is the real part of a complex one, which we haven't tested and which can change fast with the wavelength. The mean index rises by 0.5131 from 656 to 486 nm, for an Abbe number of 4.7, which doesn't count, since the crystal absorbs at or near those wavelengths.", "Sunlight (AM1.5G) offers 40.7 mA/cm² above the band gap of 1.19 eV, of which a film 500 nm thick on a mirror, with no reflection at its front, absorbs 24.4 by direct transitions. With only the radiative loss of a perfect absorber with that gap, a film's efficiency would be 19.7%."]}, "run_times": {"this_property": ["HSE06 single point with band energies (12 atoms, 70 k-points, bands at 9 k-points): 33 s on 16 vCPUs (AMD EPYC).", "r²SCAN single point with independent-particle optics (12 atoms, 120 k-points, 60-point k-mesh for the optics, 122 bands, k·p interpolation between the k-points): 77 s on 4 vCPUs (AMD EPYC).", "r²SCAN single point with independent-particle optics (12 atoms, 120 k-points, 1 k-point for the optics, 28 empty bands): 36 s on 4 vCPUs (AMD EPYC).", "Together these used 16 vCPU-minutes."]}}